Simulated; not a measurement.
{"formula": "RbCd2ScBr8", "space_group": "C2/m", "property": "spin–orbit splittings at the band edges", "method": {"name": "r²SCAN with spin–orbit coupling", "program": "dft", "known_error": "In our tests on 11 semiconductors with no atom heavier than tellurium, r²SCAN's split-off energies were typically 5% under the measured ones (in Carrier and Wei, arXiv:cond-mat/0403409), while its gaps are usually too narrow, and its spin splittings have had only one test against measurement (Sakano et al., arXiv:1205.3005)."}, "notes": ["The bands, and so the gap, were made self-consistent with spin–orbit coupling, with no atom moved.", "The crystal has an inversion, which with time reversal keeps every level twofold, so no band's spins are split.", "Coordinates of k are in the reciprocal axes of the conventional cell.", "The remaining notes are on the crystal's structure and ground state.", "The gap of a halide in r²SCAN+rVV10 is typically 25 to 35% too narrow, by our tests."], "structure": {"cell": {"a": 10.975, "b": 7.595, "c": 9.595, "beta": 98.55}, "sites": [["Rb", "2a", 0, 0, 0], ["Cd", "4i", 0.3757, 0, 0.7159], ["Sc", "2c", 0, 0, 0.5], ["Br", "4i", 0.2351, 0, 0.4713], ["Br", "4i", 0.3158, 0, 0.9585], ["Br", "8j", 0.0412, 0.2411, 0.7015]], "relaxed_in": "r²SCAN+rVV10", "starting_structure": "a calculated one from the Alexandria database"}, "values": {"r²SCAN_gap_without_the_coupling_eV": 2.68, "r²SCAN_gap_with_the_coupling_eV": 2.56, "valence_top_at": "Γ", "conduction_bottom_at": "zone-boundary point k = (1, 0, −0.5)", "valence_spin_splitting_meV": 0, "valence_spin_splitting_coefficient_α_eV_Å": 0, "conduction_spin_splitting_meV": 0, "conduction_spin_splitting_coefficient_α_eV_Å": 0}, "ground_state": {"method": "r²SCAN+rVV10", "program": "dft", "energy_above_hull_meV_per_atom": 83, "magnetic_order": "none"}, "notes_on_the_results": {"notes": ["Without the coupling, neither edge is a threefold level that lies clear of the other bands, so no split-off energy is given."]}, "run_times": {"this_property": ["r²SCAN single point, 2 runs (12 atoms): 7 s (30 k-points) and 15 s (100 k-points) on 4 vCPUs (Intel Xeon).", "r²SCAN single point with band energies (12 atoms, 30 k-points, bands at 79 k-points): 10 s on 16 vCPUs (Intel Xeon).", "r²SCAN single point with band energies, 2 runs (12 atoms, 30 k-points, bands at 22 k-points): 11 to 12 s each on 4 vCPUs (AMD EPYC).", "r²SCAN+SOC single point with band energies (12 atoms, 30 k-points, with a search for the band edges over many further k-points): 16 s on 16 vCPUs (Intel Xeon).", "Together these used 9.9 vCPU-minutes."]}}